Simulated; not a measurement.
{"compound": "Nd(C5H4SiMe3)3", "formula": "C24H39NdSi3", "g_per_mol": 556.1, "ligands_with_charges_guessed_from_their_bond_lengths": {"C5H4SiMe3": "C[Si](C)(C)c1cc[cH-]c1, bound by 5 C"}, "crystal": "The start is a measured structure (at 130 K, Stefan G. Minasian et al., 2009, doi:10.1021/ja904565j; COD 4105066). As it's used here, it's in Pbca and is made of molecules, with 8 C24H39NdSi3 in a primitive cell.", "method": "Plane-wave PAW DFT in VASP 6.6.1, at 520 eV, without spin–orbit coupling. rev-vdW-DF2 relaxed the crystal, with its cell and in its starting symmetry unless a mode at Γ proved clearly unstable, and the free molecule. r²SCAN-D4, r²SCAN+rVV10 and, in all but the dearest crystals, PBE0-D4 are single points on those structures. The compound is taken to stay this crystal and to evaporate whole: melting, other crystal forms, the loss of a ligand and decomposition weren't calculated, so a value doesn't show that it can be sublimed. Each molecule is in a cube that keeps it over 9 Å from its images, with a dipole correction. The crystal's k-mesh is 2×1×1 for its energies, in a primitive cell of 8.3×21.9×29.0 Å, and repeats over at least 10.5 Å for its relaxation. PBE0's exact exchange is cut off at 7 Å in both phases. No larger or smaller molecule was tried in the vapour. Its vibrations weren't calculated, so it has no vapour pressure, and the crystal's stability is untested.", "known_errors": ["In a check against measurements, rev-vdW-DF2 met our marks for enthalpies and temperatures, but missed our mark for changes between like compounds. They're mostly halides, carbonyls, cyclopentadienyls and β-diketonates, with no amide or alkoxide. Some vibrations, single points and gases' shapes were redone after its first scores.", "On 69 measured crystals the enthalpy's mean error was 13% in rev-vdW-DF2, 13% in r²SCAN-D4, 19% in r²SCAN+rVV10 and 11% in PBE0-D4, with biases of +8%, +3%, +17% and +3%. Part of that is the measurements', as two of one compound differ by 13% on average, in the 39 that have several. In rev-vdW-DF2 the change between 92 like pairs was off by 14 kJ/mol (81% of its mean size), with the right sign in 40 of the 53 changes of 10 kJ/mol or more.", "On 29, the kelvins at which a measured pressure is reached were off by 8%, 12%, 8% and 12%, in that order of methods, and the pressures by a mean 1.0, 1.6, 1.0 and 1.7 powers of ten. For the 16 metal-organics, hypothetical packings included, log10 of the calculated pressure over the measured one averaged +1.2, +1.9, +0.1 and +2.4, and 9 M(acac)3's entropies of sublimation were 12 to 20% too high, which r²SCAN+rVV10's high enthalpies offset.", "Hypothetical packings were off by 24% in 25 enthalpies and 15% in 6 temperatures, in rev-vdW-DF2. The worst temperature, ZrBr4's, was off by -44%.", "A second DFT program, our DFT code, repeated 44 early crystals' static energies on the same structures. It differed by a mean 1.5% in r²SCAN+rVV10, but was always lower in rev-vdW-DF2: by 4 to 7% for compounds with carbon, and by up to 18% for halides.", "In small crystals, 680 eV (six tested) or finer grids (five) moved the static energies by 0.6% at most. Another 3 Å on the least vacuum and the mesh's least repeat (eleven) moved them by up to 0.3%, or 2% in SbI3. A larger cell for the vibrations moved six crystals' entropies by up to 1.6%, and their lowest optical modes by up to 7%, but in 39 whose first cell had forces of over 0.04 eV/Å it moved the entropy by up to 6%, and in 17 of those a low mode by 10 to 58%. ", "For a random 30 early molecules of over 35 atoms, a longer search of the gas's shapes, from another seed, gained at most 0.6 kJ/mol (0.3% of the static energy). "], "spin": {"net_unpaired_electrons": "0", "about": "No other spin of the crystal's own molecule was calculated. The 4f shell of Nd is held in the core, and isn't counted."}, "sublimation": [{"change": "Nd(C5H4SiMe3)3, crystal → Nd(C5H4SiMe3)3, gas", "static_energy_kJ_per_mol": {"rev-vdW-DF2": 153.0, "r²SCAN-D4": 128.9, "r²SCAN+rVV10": 149.5, "PBE0-D4": 132.8, "range": "24.1 kJ/mol, 17% of their mean size"}, "enthalpy_at_298_K_kJ_per_mol_guessed_as_2RT_less": {"rev-vdW-DF2": 148.0, "r²SCAN-D4": 124.0, "r²SCAN+rVV10": 144.6, "PBE0-D4": 127.9, "range": "24.0 kJ/mol, 18% of their mean size"}}], "parts_of_the_first_static_energy_kJ_per_mol": {"parting_the_rigid_molecules_in_rev-vdW-DF2": 165.5, "their_relaxing_in_the_gas_in_rev-vdW-DF2": -12.5, "the_D4_term_of_r²SCAN-D4": 95.0, "the_D4_term_of_PBE0-D4": 150.4}, "in_rev-vdW-DF2": {"mean_bonds_Å": {"measured": {"Nd–C": 2.763}, "relaxed_crystal": {"Nd–C": 2.776}, "gas": {"Nd–C": 2.786}}, "crystal": {"density_g_per_cm3": 1.413, "short_contacts_between_molecules_Å": {"C···H": 2.69, "H···H": 2.2, "C···C": 3.46}, "space_group": "Pbca", "hall_symbol": "-P 2ac 2ab", "cell_Å_and_degrees": [8.255, 21.868, 28.955, 90.0, 90.0, 90.0], "fractional_sites": "Nd 0.9267 0.2680 0.6250; Si 0.7829 0.3996 0.5257; Si 0.7617 0.1107 0.6803; Si 0.2382 0.4102 0.6487; C 0.7731 0.4558 0.5750; C 0.9668 0.4113 0.4883; C 0.5962 0.4125 0.4893; C 0.9375 0.0834 0.6440; C 0.7637 0.0674 0.7367; C 0.5651 0.0947 0.6497; C 0.2491 0.4624 0.5970; C 0.0633 0.4320 0.6874; C 0.4273 0.4192 0.6844; C 0.6544 0.2316 0.5762; C 0.7887 0.2136 0.5484; C 0.7546 0.2979 0.7037; C 0.9119 0.2819 0.7202; C 0.2168 0.2433 0.5816; C 0.2391 0.2234 0.6281; C 0.6469 0.2959 0.5762; C 0.8608 0.2673 0.5303; C 0.6788 0.2439 0.6876; C 0.9332 0.2187 0.7133; C 0.2075 0.3077 0.5820; C 0.2456 0.2758 0.6567; C 0.7756 0.3194 0.5477; C 0.7896 0.1940 0.6922; C 0.2231 0.3291 0.6287; H 0.6655 0.4463 0.5965; H 0.7624 0.5033 0.5624; H 0.8802 0.4536 0.5977; H 0.9600 0.4556 0.4702; H 0.9722 0.3750 0.4619; H 0.0815 0.4100 0.5077; H 0.5989 0.3836 0.4581; H 0.5865 0.4605 0.4781; H 0.4860 0.4006 0.5090; H 0.9397 0.1061 0.6100; H 0.9306 0.0338 0.6376; H 0.0542 0.0928 0.6613; H 0.6633 0.0819 0.7593; H 0.8777 0.0754 0.7556; H 0.7518 0.0177 0.7309; H 0.4620 0.1158 0.6680; H 0.5439 0.0450 0.6483; H 0.5653 0.1114 0.6139; H 0.3569 0.4518 0.5759; H 0.2579 0.5106 0.6079; H 0.1421 0.4581 0.5745; H 0.0690 0.4056 0.7197; H 0.0711 0.4807 0.6969; H 0.9429 0.4241 0.6719; H 0.4253 0.3861 0.7131; H 0.4366 0.4655 0.6993; H 0.5372 0.4104 0.6638; H 0.5710 0.2016 0.5944; H 0.8256 0.1667 0.5408; H 0.7012 0.3435 0.7044; H 0.0007 0.3124 0.7356; H 0.2111 0.2146 0.5509; H 0.2528 0.1760 0.6393; H 0.5542 0.3229 0.5938; H 0.9641 0.2684 0.5068; H 0.5569 0.2413 0.6732; H 0.0418 0.1930 0.7227; H 0.1925 0.3364 0.5515; H 0.2626 0.2753 0.6941"}, "gas": {"Nd(C5H4SiMe3)3": {"search": "The learned potential OrbMol-v2 relaxed 48 shaken starts, with any groups turned, and no other isomer tried. DFT relaxed the shape that it has in the crystal's start, and the potential's lowest. The second ended lower, by 1.8 kJ/mol.", "ligand_atoms_at_bonding_distance": "Nd has 15 C", "dipole_D": 1.18, "structure_Å": "Nd -0.243 0.152 0.291; Si 2.398 2.670 1.094; Si -2.968 -2.693 1.112; Si 1.925 -0.484 -3.313; C 2.972 1.007 0.380; C 2.615 4.005 -0.210; C 3.421 3.041 2.625; C -3.288 -3.494 -0.561; C -3.427 -3.900 2.481; C -4.030 -1.145 1.316; C 2.994 1.055 -3.517; C 2.882 -1.817 -2.384; C 1.489 -1.159 -5.016; C -1.337 1.587 2.433; C -1.699 2.333 1.275; C 0.863 -1.591 2.178; C 1.133 -2.209 0.922; C -1.522 1.279 -1.912; C -1.923 -0.086 -1.907; C 0.064 1.670 2.584; C -0.518 2.882 0.727; C -0.530 -1.633 2.388; C -0.096 -2.635 0.376; C -0.150 1.325 -2.236; C -0.799 -0.869 -2.267; C 0.598 2.461 1.514; C -1.158 -2.259 1.260; C 0.326 -0.014 -2.461; H 4.000 1.059 -0.016; H 2.356 0.678 -0.484; H 2.957 0.211 1.143; H 2.261 4.980 0.161; H 2.052 3.770 -1.127; H 3.675 4.115 -0.490; H 3.128 4.006 3.066; H 4.496 3.086 2.389; H 3.278 2.266 3.394; H -2.695 -4.416 -0.673; H -3.035 -2.828 -1.400; H -4.350 -3.770 -0.662; H -3.231 -3.463 3.474; H -2.835 -4.826 2.403; H -4.494 -4.172 2.437; H -3.865 -0.682 2.303; H -5.102 -1.391 1.242; H -3.813 -0.381 0.551; H 3.935 0.800 -4.032; H 3.259 1.520 -2.554; H 2.477 1.813 -4.126; H 2.243 -2.689 -2.167; H 3.730 -2.170 -2.993; H 3.287 -1.449 -1.429; H 0.866 -2.064 -4.934; H 2.395 -1.423 -5.587; H 0.921 -0.417 -5.598; H -2.028 1.075 3.100; H -2.714 2.488 0.911; H 1.606 -1.187 2.865; H 2.118 -2.363 0.482; H -2.161 2.132 -1.694; H -2.933 -0.453 -1.725; H 0.645 1.200 3.377; H -0.461 3.502 -0.166; H -1.047 -1.249 3.266; H -0.218 -3.164 -0.567; H 0.448 2.231 -2.336; H -0.801 -1.950 -2.393"}}}, "run_times": ["r²SCAN single point on a molecule, to choose its spin, in VASP (67 atoms): 77 s on 32 vCPUs (AMD EPYC).", "rev-vdW-DF2 relaxation of a crystal and its cell in VASP, 4 runs (536 atoms): 11,246 to 12,528 s each on 32 vCPUs (AMD EPYC, Intel Xeon).", "single points on a crystal, up to r²SCAN+rVV10, in VASP (536 atoms): 3,777 s on 32 vCPUs (AMD EPYC).", "single points on a crystal, up to PBE0, in VASP (536 atoms): 33,397 s on 32 vCPUs (AMD EPYC).", "rev-vdW-DF2 single point on a molecule in its crystal's shape, in VASP (67 atoms): 190 s on 32 vCPUs (AMD EPYC).", "a search of a molecule's shapes, with the learned potential OrbMol-v2 (67 atoms): 632 s on 8 vCPUs (AMD EPYC).", "rev-vdW-DF2 relaxation of a molecule in VASP, 2 runs (67 atoms): 1,061 to 3,323 s each on 32 vCPUs (AMD EPYC, Intel Xeon).", "single points on a molecule, up to r²SCAN+rVV10, in VASP (67 atoms): 531 s on 32 vCPUs (AMD EPYC).", "single points on a molecule, up to PBE0, in VASP (67 atoms): 1,426 s on 32 vCPUs (AMD EPYC)."]}